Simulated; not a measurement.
{"material": "amorphous Lu₀.₉Zr₀.₁O₁.₅₅ on GaN", "family": "amorphous insulators on GaN and silicon carbide", "design": {"channel": "GaN", "host": "Lu", "guest": "Zr", "share": 0.1, "nitrogen": 0}, "what": "one periodic stack of partly crystallised Lu₀.₉Zr₀.₁O₁.₅₅ and GaN(0001), with two interfaces", "formula": "Ga120Lu36Zr4H18N120O71", "method": "Quenched from the melt with the learned potential PET-MAD, and partly relaxed in r²SCAN with the channel's inner planes held. The barriers use this stack's line-up, HSE06 edges for the channel, and dielectric-dependent PBE0 edges for the vibrating glass. The channel is two mirrored halves, whose backs are capped with hydrogen and face each other across a gap.", "check_against_measurements": {"summary": "Barriers for holes were compared with 18 photoemission values from three groups, mostly of simple oxides on GaN. A change of insulator within one group's values was 0.63 eV off, against 1.03 eV for predicting no change, but among the metal oxides alone it was hardly better than predicting no change. Barriers for electrons failed the same check (1.6 eV off, no better than no change), and oxynitrides, the interface's own dipole and the other properties are unchecked.", "properties": {"barrier for holes": {"bar": "missed, with an error in a change of 0.63 eV, where 0.5 was allowed and predicting no change gives 1.03", "least_change_taken_as_resolved": "0.65 eV"}}, "failed": {"barrier for electrons": "an error in a change of 1.63 eV, against a bar of 0.50 and 1.60 for predicting no change"}}, "known_limit": "Against 12 measured cases on GaN and SiC, ten of this method's conduction edges were within about 0.8 eV, as often high as low. MgO's was about 3 eV too low, and that of an oxide of Al and Ti 1.5 eV too high. So a change in the barrier for electrons between insulators was no better than predicting none.", "caveats": ["By our own rule, a cell is partly crystallised if its cations' strongest Bragg peak is over half a perfect crystal's. Glassy ones have 0.15 to 0.4 of it, and some lie between.", "The hybrid's gaps of these glasses can miss those of real films by about 2 eV either way. Silica's is 9.9 eV against a measured 8.9 (Afanas'ev and Stesmans, 2000), and MgO's barriers on GaN are 2.3 eV for holes and 0.1 for electrons, against a measured 1.2 and 2.8 (Supardan and colleagues, 2019)."], "quench_ps": 13.8, "partly_crystallised": true, "strongest_bragg_peak_of_the_cations": 0.768, "barriers_ev": {"electrons": 1.118, "holes": 1.517}, "r2scan_gap_at_one_k_point_ev": 2.381, "largest_force_left_ev_angstrom": 0.11, "structure_from_learned_potential": {"lattice_angstrom": [[9.567, 5.524, 0.0], [-9.567, 5.524, 0.0], [0.0, 0.0, 44.919]], "sites_fractional": [["Ga", 0.9937, 0.5021, 0.6256], ["Ga", 0.162, 0.8358, 0.6164], ["Ga", 0.9908, 0.9996, 0.6259], ["Ga", 0.1614, 0.3369, 0.6252], ["Ga", 0.3289, 0.6695, 0.6247], ["Ga", 0.328, 0.1723, 0.6251], ["Ga", 0.4962, 0.5067, 0.6257], ["Ga", 0.6592, 0.842, 0.6242], ["Ga", 0.4951, 0.0049, 0.6231], ["Ga", 0.6631, 0.3398, 0.6251], ["Ga", 0.8272, 0.6703, 0.6243], ["Ga", 0.8315, 0.1714, 0.6252], ["N", 0.1611, 0.6677, 0.6101], ["N", 0.3278, 0.0055, 0.6098], ["N", 0.1595, 0.1684, 0.6109], ["N", 0.3287, 0.5023, 0.6107], ["N", 0.4915, 0.8368, 0.6093], ["N", 0.496, 0.3387, 0.6108], ["N", 0.6615, 0.673, 0.6105], ["N", 0.8285, 0.0042, 0.6102], ["N", 0.6636, 0.1723, 0.6105], ["N", 0.8293, 0.5042, 0.6103], ["N", 0.9947, 0.8354, 0.6098], ["N", 0.9973, 0.3384, 0.6104], ["Ga", 0.166, 0.6646, 0.5661], ["Ga", 0.3346, 0.0026, 0.5658], ["Ga", 0.1655, 0.1669, 0.5674], ["Ga", 0.3329, 0.4997, 0.5672], ["Ga", 0.4992, 0.8334, 0.5664], ["Ga", 0.5, 0.3345, 0.5673], ["Ga", 0.6654, 0.6672, 0.5671], ["Ga", 0.8327, 0.0007, 0.567], ["Ga", 0.6673, 0.1681, 0.567], ["Ga", 0.8329, 0.5002, 0.567], ["Ga", 0.9973, 0.8337, 0.5659], ["Ga", 0.9998, 0.3336, 0.5671], ["N", 0.0, 0.5, 0.5526], ["N", 0.1667, 0.8333, 0.5526], ["N", 0.0, 0.0, 0.5526], ["N", 0.1667, 0.3333, 0.5526], ["N", 0.3333, 0.6667, 0.5526], ["N", 0.3333, 0.1667, 0.5526], ["N", 0.5, 0.5, 0.5526], ["N", 0.6667, 0.8333, 0.5526], ["N", 0.5, 0.0, 0.5526], ["N", 0.6667, 0.3333, 0.5526], ["N", 0.8333, 0.6667, 0.5526], ["N", 0.8333, 0.1667, 0.5526], ["Ga", 0.0, 0.5, 0.509], ["Ga", 0.1667, 0.8333, 0.509], ["Ga", 0.0, 0.0, 0.509], ["Ga", 0.1667, 0.3333, 0.509], ["Ga", 0.3333, 0.6667, 0.509], ["Ga", 0.3333, 0.1667, 0.509], ["Ga", 0.5, 0.5, 0.509], ["Ga", 0.6667, 0.8333, 0.509], ["Ga", 0.5, 0.0, 0.509], ["Ga", 0.6667, 0.3333, 0.509], ["Ga", 0.8333, 0.6667, 0.509], ["Ga", 0.8333, 0.1667, 0.509], ["N", 0.1667, 0.6667, 0.4947], ["N", 0.3333, 1.0, 0.4947], ["N", 0.1667, 0.1667, 0.4947], ["N", 0.3333, 0.5, 0.4947], ["N", 0.5, 0.8333, 0.4947], ["N", 0.5, 0.3333, 0.4947], ["N", 0.6667, 0.6667, 0.4947], ["N", 0.8333, 1.0, 0.4947], ["N", 0.6667, 0.1667, 0.4947], ["N", 0.8333, 0.5, 0.4947], ["N", 0.0, 0.8333, 0.4947], ["N", 1.0, 0.3333, 0.4947], ["Ga", 0.1667, 0.6667, 0.4512], ["Ga", 0.3333, 1.0, 0.4512], ["Ga", 0.1667, 0.1667, 0.4512], ["Ga", 0.3333, 0.5, 0.4512], ["Ga", 0.5, 0.8333, 0.4512], ["Ga", 0.5, 0.3333, 0.4512], ["Ga", 0.6667, 0.6667, 0.4512], ["Ga", 0.8333, 1.0, 0.4512], ["Ga", 0.6667, 0.1667, 0.4512], ["Ga", 0.8333, 0.5, 0.4512], ["Ga", 0.0, 0.8333, 0.4512], ["Ga", 1.0, 0.3333, 0.4512], ["N", 0.0, 0.5, 0.4369], ["N", 0.1667, 0.8333, 0.4369], ["N", 0.0, 0.0, 0.4369], ["N", 0.1667, 0.3333, 0.4369], ["N", 0.3333, 0.6667, 0.4369], ["N", 0.3333, 0.1667, 0.4369], ["N", 0.5, 0.5, 0.4369], ["N", 0.6667, 0.8333, 0.4369], ["N", 0.5, 0.0, 0.4369], ["N", 0.6667, 0.3333, 0.4369], ["N", 0.8333, 0.6667, 0.4369], ["N", 0.8333, 0.1667, 0.4369], ["Ga", 0.0, 0.5, 0.3934], ["Ga", 0.1667, 0.8333, 0.3934], ["Ga", 0.0, 0.0, 0.3934], ["Ga", 0.1667, 0.3333, 0.3934], ["Ga", 0.3333, 0.6667, 0.3934], ["Ga", 0.3333, 0.1667, 0.3934], ["Ga", 0.5, 0.5, 0.3934], ["Ga", 0.6667, 0.8333, 0.3934], ["Ga", 0.5, 0.0, 0.3934], ["Ga", 0.6667, 0.3333, 0.3934], ["Ga", 0.8333, 0.6667, 0.3934], ["Ga", 0.8333, 0.1667, 0.3934], ["N", 0.1667, 0.6667, 0.3791], ["N", 0.3333, 1.0, 0.3791], ["N", 0.1667, 0.1667, 0.3791], ["N", 0.3333, 0.5, 0.3791], ["N", 0.5, 0.8333, 0.3791], ["N", 0.5, 0.3333, 0.3791], ["N", 0.6667, 0.6667, 0.3791], ["N", 0.8333, 1.0, 0.3791], ["N", 0.6667, 0.1667, 0.3791], ["N", 0.8333, 0.5, 0.3791], ["N", 0.0, 0.8333, 0.3791], ["N", 1.0, 0.3333, 0.3791], ["H", 0.3333, 1.0, 0.3564], ["H", 0.1667, 0.1667, 0.3564], ["H", 0.3333, 0.5, 0.3564], ["H", 0.5, 0.8333, 0.3564], ["H", 0.6667, 0.6667, 0.3564], ["H", 0.6667, 0.1667, 0.3564], ["H", 0.8333, 0.5, 0.3564], ["H", 0.0, 0.8333, 0.3564], ["H", 1.0, 0.3333, 0.3564], ["Ga", 0.0035, 0.4953, 0.0004], ["Ga", 0.1664, 0.834, 0.0022], ["Ga", 0.9981, 0.9994, 0.0036], ["Ga", 0.1725, 0.3314, 0.0002], ["Ga", 0.3342, 0.6669, 0.9982], ["Ga", 0.3417, 0.1698, 0.0022], ["Ga", 0.5054, 0.5004, 0.0004], ["Ga", 0.6675, 0.8309, 0.9999], ["Ga", 0.4962, 0.9952, 0.9976], ["Ga", 0.6738, 0.3326, 0.9985], ["Ga", 0.8381, 0.6645, 0.0005], ["Ga", 0.8342, 0.1634, 1.0], ["N", 0.168, 0.6656, 0.0139], ["N", 0.3363, 1.0, 0.0151], ["N", 0.1715, 0.1662, 0.0152], ["N", 0.338, 0.5019, 0.0136], ["N", 0.5002, 0.8316, 0.0132], ["N", 0.509, 0.3365, 0.0143], ["N", 0.6705, 0.6658, 0.0143], ["N", 0.8302, 0.9981, 0.0154], ["N", 0.6658, 0.1626, 0.0129], ["N", 0.8371, 0.4969, 0.0144], ["N", 0.9991, 0.8318, 0.0156], ["N", 0.0027, 0.3279, 0.0144], ["Ga", 0.1671, 0.6661, 0.0576], ["Ga", 0.3345, 0.0001, 0.0581], ["Ga", 0.1677, 0.1672, 0.0584], ["Ga", 0.3341, 0.5008, 0.0574], ["Ga", 0.4999, 0.8333, 0.057], ["Ga", 0.502, 0.3344, 0.0579], ["Ga", 0.6674, 0.6668, 0.0577], ["Ga", 0.8321, 0.9998, 0.0584], ["Ga", 0.6661, 0.1659, 0.0569], ["Ga", 0.8335, 0.4992, 0.0577], ["Ga", 0.9996, 0.8326, 0.0586], ["Ga", 0.0002, 0.3323, 0.0578], ["N", 0.0, 0.5, 0.0721], ["N", 0.1667, 0.8333, 0.0721], ["N", 0.0, 0.0, 0.0721], ["N", 0.1667, 0.3333, 0.0721], ["N", 0.3333, 0.6667, 0.0721], ["N", 0.3333, 0.1667, 0.0721], ["N", 0.5, 0.5, 0.0721], ["N", 0.6667, 0.8333, 0.0721], ["N", 0.5, 0.0, 0.0721], ["N", 0.6667, 0.3333, 0.0721], ["N", 0.8333, 0.6667, 0.0721], ["N", 0.8333, 0.1667, 0.0721], ["Ga", 0.0, 0.5, 0.1156], ["Ga", 0.1667, 0.8333, 0.1156], ["Ga", 0.0, 0.0, 0.1156], ["Ga", 0.1667, 0.3333, 0.1156], ["Ga", 0.3333, 0.6667, 0.1156], ["Ga", 0.3333, 0.1667, 0.1156], ["Ga", 0.5, 0.5, 0.1156], ["Ga", 0.6667, 0.8333, 0.1156], ["Ga", 0.5, 0.0, 0.1156], ["Ga", 0.6667, 0.3333, 0.1156], ["Ga", 0.8333, 0.6667, 0.1156], ["Ga", 0.8333, 0.1667, 0.1156], ["N", 0.1667, 0.6667, 0.1299], ["N", 0.3333, 1.0, 0.1299], ["N", 0.1667, 0.1667, 0.1299], ["N", 0.3333, 0.5, 0.1299], ["N", 0.5, 0.8333, 0.1299], ["N", 0.5, 0.3333, 0.1299], ["N", 0.6667, 0.6667, 0.1299], ["N", 0.8333, 1.0, 0.1299], ["N", 0.6667, 0.1667, 0.1299], ["N", 0.8333, 0.5, 0.1299], ["N", 0.0, 0.8333, 0.1299], ["N", 1.0, 0.3333, 0.1299], ["Ga", 0.1667, 0.6667, 0.1735], ["Ga", 0.3333, 1.0, 0.1735], ["Ga", 0.1667, 0.1667, 0.1735], ["Ga", 0.3333, 0.5, 0.1735], ["Ga", 0.5, 0.8333, 0.1735], ["Ga", 0.5, 0.3333, 0.1735], ["Ga", 0.6667, 0.6667, 0.1735], ["Ga", 0.8333, 1.0, 0.1735], ["Ga", 0.6667, 0.1667, 0.1735], ["Ga", 0.8333, 0.5, 0.1735], ["Ga", 0.0, 0.8333, 0.1735], ["Ga", 1.0, 0.3333, 0.1735], ["N", 0.0, 0.5, 0.1877], ["N", 0.1667, 0.8333, 0.1877], ["N", 0.0, 0.0, 0.1877], ["N", 0.1667, 0.3333, 0.1877], ["N", 0.3333, 0.6667, 0.1877], ["N", 0.3333, 0.1667, 0.1877], ["N", 0.5, 0.5, 0.1877], ["N", 0.6667, 0.8333, 0.1877], ["N", 0.5, 0.0, 0.1877], ["N", 0.6667, 0.3333, 0.1877], ["N", 0.8333, 0.6667, 0.1877], ["N", 0.8333, 0.1667, 0.1877], ["Ga", 0.0, 0.5, 0.2313], ["Ga", 0.1667, 0.8333, 0.2313], ["Ga", 0.0, 0.0, 0.2313], ["Ga", 0.1667, 0.3333, 0.2313], ["Ga", 0.3333, 0.6667, 0.2313], ["Ga", 0.3333, 0.1667, 0.2313], ["Ga", 0.5, 0.5, 0.2313], ["Ga", 0.6667, 0.8333, 0.2313], ["Ga", 0.5, 0.0, 0.2313], ["Ga", 0.6667, 0.3333, 0.2313], ["Ga", 0.8333, 0.6667, 0.2313], ["Ga", 0.8333, 0.1667, 0.2313], ["N", 0.1667, 0.6667, 0.2455], ["N", 0.3333, 1.0, 0.2455], ["N", 0.1667, 0.1667, 0.2455], ["N", 0.3333, 0.5, 0.2455], ["N", 0.5, 0.8333, 0.2455], ["N", 0.5, 0.3333, 0.2455], ["N", 0.6667, 0.6667, 0.2455], ["N", 0.8333, 1.0, 0.2455], ["N", 0.6667, 0.1667, 0.2455], ["N", 0.8333, 0.5, 0.2455], ["N", 0.0, 0.8333, 0.2455], ["N", 1.0, 0.3333, 0.2455], ["H", 0.3333, 1.0, 0.2682], ["H", 0.1667, 0.1667, 0.2682], ["H", 0.3333, 0.5, 0.2682], ["H", 0.5, 0.8333, 0.2682], ["H", 0.6667, 0.6667, 0.2682], ["H", 0.6667, 0.1667, 0.2682], ["H", 0.8333, 0.5, 0.2682], ["H", 0.0, 0.8333, 0.2682], ["H", 1.0, 0.3333, 0.2682], ["O", 0.4835, 0.0145, 0.6637], ["Lu", 0.2765, 0.8027, 0.9314], ["O", 0.1888, 0.3399, 0.9593], ["O", 0.6585, 0.5272, 0.7172], ["Lu", 0.1185, 0.5418, 0.8725], ["Lu", 0.9714, 0.3658, 0.8082], ["O", 0.6388, 0.4303, 0.7762], ["O", 0.1662, 0.8566, 0.9617], ["Lu", 0.4791, 0.795, 0.7565], ["Zr", 0.5165, 0.8031, 0.8727], ["O", 0.6838, 0.4798, 0.8374], ["O", 0.1539, 0.3405, 0.6671], ["Lu", 0.3147, 0.5169, 0.696], ["O", 0.8108, 0.3449, 0.718], ["Lu", 0.7429, 0.8532, 0.8155], ["O", 0.9607, 0.5382, 0.7862], ["O", 0.5214, 0.2062, 0.7227], ["Lu", 0.105, 0.0028, 0.8089], ["Lu", 0.0172, 0.318, 0.934], ["O", 0.4916, 0.6913, 0.717], ["O", 0.3188, 0.6713, 0.6651], ["O", 0.9799, 0.9841, 0.6658], ["O", 0.3148, 0.3424, 0.7194], ["Lu", 0.168, 0.247, 0.7565], ["O", 0.1523, 0.5161, 0.7229], ["O", 0.5109, 0.6236, 0.7781], ["Lu", 0.2097, 0.2846, 0.8705], ["O", 0.0662, 0.3339, 0.8487], ["O", 0.9229, 0.999, 0.8408], ["O", 0.5161, 0.5006, 0.9581], ["O", 0.3254, 0.6548, 0.8531], ["Lu", 0.6557, 0.1675, 0.6882], ["O", 0.3377, 0.8511, 0.7324], ["Lu", 0.6511, 0.1303, 0.9314], ["O", 0.4793, 0.9835, 0.9564], ["O", 0.8576, 0.3264, 0.9024], ["Lu", 0.1374, 0.6633, 0.7532], ["O", 0.1434, 0.8783, 0.7759], ["O", 0.633, 0.0076, 0.7216], ["O", 0.9778, 0.0332, 0.7758], ["Lu", 0.6963, 0.6694, 0.9334], ["O", 0.2156, 0.0969, 0.8511], ["Lu", 0.0163, 0.9235, 0.8756], ["O", 0.5465, 0.1993, 0.9], ["Lu", 0.3305, 0.035, 0.7499], ["O", 0.3063, 0.6978, 0.7846], ["Lu", 0.5547, 0.5244, 0.8685], ["Zr", 0.6789, 0.2945, 0.7537], ["Lu", 0.8524, 0.5453, 0.6935], ["O", 0.3556, 0.1834, 0.9609], ["O", 0.2842, 0.1763, 0.7846], ["O", 0.1969, 0.9622, 0.9028], ["Lu", 0.8891, 0.5249, 0.9305], ["O", 0.702, 0.0059, 0.901], ["O", 0.833, 0.1928, 0.6657], ["Lu", 0.8585, 0.1249, 0.8664], ["O", 0.8176, 0.675, 0.6648], ["O", 0.9404, 0.5054, 0.8456], ["Lu", 0.1701, 0.0311, 0.9435], ["O", 0.3913, 0.3671, 0.8999], ["O", 0.0186, 0.1302, 0.8997], ["O", 0.6957, 0.4985, 0.9031], ["O", 0.814, 0.7243, 0.7881], ["O", 0.3858, 0.4017, 0.8369], ["Lu", 0.629, 0.0866, 0.8104], ["Lu", 0.4724, 0.2962, 0.8098], ["O", 0.4949, 0.5214, 0.6674], ["Zr", 0.8809, 0.611, 0.8173], ["O", 0.9976, 0.7972, 0.8369], ["O", 0.4018, 0.8847, 0.8898], ["O", 0.1605, 0.3879, 0.7883], ["O", 0.842, 0.6474, 0.9597], ["O", 0.7715, 0.8146, 0.7337], ["Lu", 0.4834, 0.3438, 0.6928], ["O", 0.6328, 0.8505, 0.6644], ["Lu", 0.7233, 0.3423, 0.8669], ["O", 0.3234, 0.1863, 0.6656], ["Lu", 0.9883, 0.8682, 0.745], ["O", 0.7968, 0.2207, 0.776], ["O", 0.0858, 0.6481, 0.9079], ["Lu", 0.4584, 0.8475, 0.6903], ["O", 0.1825, 0.436, 0.9024], ["Lu", 0.3428, 0.558, 0.8114], ["O", 0.6839, 0.3263, 0.9566], ["O", 0.5865, 0.6966, 0.8419], ["Lu", 0.6783, 0.7199, 0.6891], ["Lu", 0.35, 0.5113, 0.9333], ["O", 0.7914, 0.2328, 0.8371], ["O", 0.9858, 0.5067, 0.6661], ["Lu", 0.8394, 0.9822, 0.9325], ["Lu", 0.3754, 0.0545, 0.874], ["O", 0.658, 0.3487, 0.6667], ["O", 0.6576, 0.9327, 0.7835], ["O", 0.165, 0.0462, 0.727], ["O", 0.8316, 0.1526, 0.9575], ["Zr", 0.6611, 0.6158, 0.7572], ["O", 0.527, 0.6639, 0.902], ["O", 0.9957, 0.0135, 0.9631], ["O", 0.6833, 0.8232, 0.9592], ["O", 0.9757, 0.6841, 0.7279], ["Lu", 0.8119, 0.0485, 0.7474], ["Lu", 0.5145, 0.3284, 0.9323], ["O", 0.3267, 0.6673, 0.9566], ["O", 0.8504, 0.8267, 0.9056], ["O", 0.6467, 0.9552, 0.8436], ["O", 0.517, 0.1409, 0.7792], ["Lu", 0.9927, 0.3505, 0.6949], ["Lu", 0.1357, 0.1459, 0.6888], ["O", 0.5224, 0.175, 0.8392], ["O", 0.0003, 0.1878, 0.7228], ["O", 0.0002, 0.4688, 0.9599]]}, "structure_after_r2scan": {"lattice_angstrom": [[9.567, 5.524, 0.0], [-9.567, 5.524, 0.0], [0.0, 0.0, 44.919]], "sites_fractional": [["Ga", 0.9954, 0.5001, 0.6256], ["Ga", 0.1631, 0.8347, 0.6169], ["Ga", 0.9921, 0.9978, 0.6257], ["Ga", 0.1629, 0.3349, 0.6253], ["Ga", 0.3301, 0.6675, 0.6247], ["Ga", 0.3298, 0.1711, 0.6249], ["Ga", 0.4979, 0.5048, 0.6259], ["Ga", 0.6605, 0.8399, 0.6243], ["Ga", 0.4961, 0.0027, 0.6232], ["Ga", 0.6646, 0.3377, 0.6251], ["Ga", 0.829, 0.6685, 0.6242], ["Ga", 0.8332, 0.1698, 0.625], ["N", 0.1626, 0.6667, 0.6102], ["N", 0.3293, 0.0041, 0.6098], ["N", 0.161, 0.167, 0.6108], ["N", 0.3303, 0.5007, 0.6108], ["N", 0.4928, 0.8351, 0.6093], ["N", 0.498, 0.3376, 0.6108], ["N", 0.663, 0.6714, 0.6106], ["N", 0.8296, 0.0025, 0.6102], ["N", 0.6648, 0.1704, 0.6105], ["N", 0.8308, 0.5024, 0.6103], ["N", 0.9959, 0.8337, 0.6096], ["N", 0.9991, 0.3368, 0.6103], ["Ga", 0.1662, 0.6646, 0.5663], ["Ga", 0.3346, 0.0024, 0.5659], ["Ga", 0.1656, 0.167, 0.5675], ["Ga", 0.3331, 0.4994, 0.5673], ["Ga", 0.4993, 0.8333, 0.5666], ["Ga", 0.5003, 0.3346, 0.5674], ["Ga", 0.6655, 0.667, 0.5673], ["Ga", 0.8328, 0.0006, 0.5671], ["Ga", 0.6674, 0.1679, 0.5672], ["Ga", 0.833, 0.5, 0.5672], ["Ga", 0.9975, 0.8335, 0.566], ["Ga", 0.0001, 0.3335, 0.5672], ["N", 0.0, 0.5, 0.5526], ["N", 0.1667, 0.8333, 0.5526], ["N", 0.0, 0.0, 0.5526], ["N", 0.1667, 0.3333, 0.5526], ["N", 0.3333, 0.6667, 0.5526], ["N", 0.3333, 0.1667, 0.5526], ["N", 0.5, 0.5, 0.5526], ["N", 0.6667, 0.8333, 0.5526], ["N", 0.5, 0.0, 0.5526], ["N", 0.6667, 0.3333, 0.5526], ["N", 0.8333, 0.6667, 0.5526], ["N", 0.8333, 0.1667, 0.5526], ["Ga", 0.0, 0.5, 0.509], ["Ga", 0.1667, 0.8333, 0.509], ["Ga", 0.0, 0.0, 0.509], ["Ga", 0.1667, 0.3333, 0.509], ["Ga", 0.3333, 0.6667, 0.509], ["Ga", 0.3333, 0.1667, 0.509], ["Ga", 0.5, 0.5, 0.509], ["Ga", 0.6667, 0.8333, 0.509], ["Ga", 0.5, 0.0, 0.509], ["Ga", 0.6667, 0.3333, 0.509], ["Ga", 0.8333, 0.6667, 0.509], ["Ga", 0.8333, 0.1667, 0.509], ["N", 0.1667, 0.6667, 0.4947], ["N", 0.3333, 1.0, 0.4947], ["N", 0.1667, 0.1667, 0.4947], ["N", 0.3333, 0.5, 0.4947], ["N", 0.5, 0.8333, 0.4947], ["N", 0.5, 0.3333, 0.4947], ["N", 0.6667, 0.6667, 0.4947], ["N", 0.8333, 1.0, 0.4947], ["N", 0.6667, 0.1667, 0.4947], ["N", 0.8333, 0.5, 0.4947], ["N", 0.0, 0.8333, 0.4947], ["N", 1.0, 0.3333, 0.4947], ["Ga", 0.1667, 0.6667, 0.4512], ["Ga", 0.3333, 1.0, 0.4512], ["Ga", 0.1667, 0.1667, 0.4512], ["Ga", 0.3333, 0.5, 0.4512], ["Ga", 0.5, 0.8333, 0.4512], ["Ga", 0.5, 0.3333, 0.4512], ["Ga", 0.6667, 0.6667, 0.4512], ["Ga", 0.8333, 1.0, 0.4512], ["Ga", 0.6667, 0.1667, 0.4512], ["Ga", 0.8333, 0.5, 0.4512], ["Ga", 0.0, 0.8333, 0.4512], ["Ga", 1.0, 0.3333, 0.4512], ["N", 0.0, 0.5, 0.4369], ["N", 0.1667, 0.8333, 0.4369], ["N", 0.0, 0.0, 0.4369], ["N", 0.1667, 0.3333, 0.4369], ["N", 0.3333, 0.6667, 0.4369], ["N", 0.3333, 0.1667, 0.4369], ["N", 0.5, 0.5, 0.4369], ["N", 0.6667, 0.8333, 0.4369], ["N", 0.5, 0.0, 0.4369], ["N", 0.6667, 0.3333, 0.4369], ["N", 0.8333, 0.6667, 0.4369], ["N", 0.8333, 0.1667, 0.4369], ["Ga", 0.0, 0.5, 0.3934], ["Ga", 0.1667, 0.8333, 0.3934], ["Ga", 0.0, 0.0, 0.3934], ["Ga", 0.1667, 0.3333, 0.3934], ["Ga", 0.3333, 0.6667, 0.3934], ["Ga", 0.3333, 0.1667, 0.3934], ["Ga", 0.5, 0.5, 0.3934], ["Ga", 0.6667, 0.8333, 0.3934], ["Ga", 0.5, 0.0, 0.3934], ["Ga", 0.6667, 0.3333, 0.3934], ["Ga", 0.8333, 0.6667, 0.3934], ["Ga", 0.8333, 0.1667, 0.3934], ["N", 0.1667, 0.6667, 0.3791], ["N", 0.3333, 1.0, 0.3791], ["N", 0.1667, 0.1667, 0.3791], ["N", 0.3333, 0.5, 0.3791], ["N", 0.5, 0.8333, 0.3791], ["N", 0.5, 0.3333, 0.3791], ["N", 0.6667, 0.6667, 0.3791], ["N", 0.8333, 1.0, 0.3791], ["N", 0.6667, 0.1667, 0.3791], ["N", 0.8333, 0.5, 0.3791], ["N", 0.0, 0.8333, 0.3791], ["N", 1.0, 0.3333, 0.3791], ["H", 0.3333, 1.0, 0.3564], ["H", 0.1667, 0.1667, 0.3564], ["H", 0.3333, 0.5, 0.3564], ["H", 0.5, 0.8333, 0.3564], ["H", 0.6667, 0.6667, 0.3564], ["H", 0.6667, 0.1667, 0.3564], ["H", 0.8333, 0.5, 0.3564], ["H", 0.0, 0.8333, 0.3564], ["H", 1.0, 0.3333, 0.3564], ["Ga", 0.0044, 0.4962, 0.0009], ["Ga", 0.1672, 0.8352, 0.0011], ["Ga", 0.0008, 0.9985, 0.0037], ["Ga", 0.1734, 0.3304, 0.0007], ["Ga", 0.3349, 0.6657, 0.9977], ["Ga", 0.342, 0.1679, 0.0019], ["Ga", 0.5061, 0.4987, 0.0004], ["Ga", 0.6696, 0.8304, 0.9995], ["Ga", 0.497, 0.9936, 0.9979], ["Ga", 0.6755, 0.3311, 0.9987], ["Ga", 0.8384, 0.6632, 0.0006], ["Ga", 0.8359, 0.162, 0.0005], ["N", 0.17, 0.6671, 0.0136], ["N", 0.3373, 0.9991, 0.015], ["N", 0.1732, 0.1655, 0.0154], ["N", 0.3391, 0.5014, 0.0136], ["N", 0.5016, 0.8299, 0.013], ["N", 0.5098, 0.3347, 0.0143], ["N", 0.671, 0.6649, 0.0142], ["N", 0.8324, 0.9967, 0.0154], ["N", 0.667, 0.1608, 0.0131], ["N", 0.8376, 0.496, 0.0147], ["N", 0.0001, 0.8305, 0.0156], ["N", 0.0039, 0.3282, 0.0145], ["Ga", 0.1676, 0.6668, 0.0574], ["Ga", 0.3344, 0.9999, 0.058], ["Ga", 0.1679, 0.1672, 0.0584], ["Ga", 0.3344, 0.5011, 0.0573], ["Ga", 0.5, 0.833, 0.0568], ["Ga", 0.502, 0.3341, 0.0577], ["Ga", 0.6674, 0.6668, 0.0576], ["Ga", 0.8323, 0.9995, 0.0583], ["Ga", 0.666, 0.1656, 0.057], ["Ga", 0.8334, 0.4992, 0.0578], ["Ga", 0.9998, 0.8324, 0.0584], ["Ga", 0.0003, 0.3323, 0.0578], ["N", 0.0, 0.5, 0.0721], ["N", 0.1667, 0.8333, 0.0721], ["N", 0.0, 0.0, 0.0721], ["N", 0.1667, 0.3333, 0.0721], ["N", 0.3333, 0.6667, 0.0721], ["N", 0.3333, 0.1667, 0.0721], ["N", 0.5, 0.5, 0.0721], ["N", 0.6667, 0.8333, 0.0721], ["N", 0.5, 0.0, 0.0721], ["N", 0.6667, 0.3333, 0.0721], ["N", 0.8333, 0.6667, 0.0721], ["N", 0.8333, 0.1667, 0.0721], ["Ga", 0.0, 0.5, 0.1156], ["Ga", 0.1667, 0.8333, 0.1156], ["Ga", 0.0, 0.0, 0.1156], ["Ga", 0.1667, 0.3333, 0.1156], ["Ga", 0.3333, 0.6667, 0.1156], ["Ga", 0.3333, 0.1667, 0.1156], ["Ga", 0.5, 0.5, 0.1156], ["Ga", 0.6667, 0.8333, 0.1156], ["Ga", 0.5, 0.0, 0.1156], ["Ga", 0.6667, 0.3333, 0.1156], ["Ga", 0.8333, 0.6667, 0.1156], ["Ga", 0.8333, 0.1667, 0.1156], ["N", 0.1667, 0.6667, 0.1299], ["N", 0.3333, 1.0, 0.1299], ["N", 0.1667, 0.1667, 0.1299], ["N", 0.3333, 0.5, 0.1299], ["N", 0.5, 0.8333, 0.1299], ["N", 0.5, 0.3333, 0.1299], ["N", 0.6667, 0.6667, 0.1299], ["N", 0.8333, 1.0, 0.1299], ["N", 0.6667, 0.1667, 0.1299], ["N", 0.8333, 0.5, 0.1299], ["N", 0.0, 0.8333, 0.1299], ["N", 1.0, 0.3333, 0.1299], ["Ga", 0.1667, 0.6667, 0.1735], ["Ga", 0.3333, 1.0, 0.1735], ["Ga", 0.1667, 0.1667, 0.1735], ["Ga", 0.3333, 0.5, 0.1735], ["Ga", 0.5, 0.8333, 0.1735], ["Ga", 0.5, 0.3333, 0.1735], ["Ga", 0.6667, 0.6667, 0.1735], ["Ga", 0.8333, 1.0, 0.1735], ["Ga", 0.6667, 0.1667, 0.1735], ["Ga", 0.8333, 0.5, 0.1735], ["Ga", 0.0, 0.8333, 0.1735], ["Ga", 1.0, 0.3333, 0.1735], ["N", 0.0, 0.5, 0.1877], ["N", 0.1667, 0.8333, 0.1877], ["N", 0.0, 0.0, 0.1877], ["N", 0.1667, 0.3333, 0.1877], ["N", 0.3333, 0.6667, 0.1877], ["N", 0.3333, 0.1667, 0.1877], ["N", 0.5, 0.5, 0.1877], ["N", 0.6667, 0.8333, 0.1877], ["N", 0.5, 0.0, 0.1877], ["N", 0.6667, 0.3333, 0.1877], ["N", 0.8333, 0.6667, 0.1877], ["N", 0.8333, 0.1667, 0.1877], ["Ga", 0.0, 0.5, 0.2313], ["Ga", 0.1667, 0.8333, 0.2313], ["Ga", 0.0, 0.0, 0.2313], ["Ga", 0.1667, 0.3333, 0.2313], ["Ga", 0.3333, 0.6667, 0.2313], ["Ga", 0.3333, 0.1667, 0.2313], ["Ga", 0.5, 0.5, 0.2313], ["Ga", 0.6667, 0.8333, 0.2313], ["Ga", 0.5, 0.0, 0.2313], ["Ga", 0.6667, 0.3333, 0.2313], ["Ga", 0.8333, 0.6667, 0.2313], ["Ga", 0.8333, 0.1667, 0.2313], ["N", 0.1667, 0.6667, 0.2455], ["N", 0.3333, 1.0, 0.2455], ["N", 0.1667, 0.1667, 0.2455], ["N", 0.3333, 0.5, 0.2455], ["N", 0.5, 0.8333, 0.2455], ["N", 0.5, 0.3333, 0.2455], ["N", 0.6667, 0.6667, 0.2455], ["N", 0.8333, 1.0, 0.2455], ["N", 0.6667, 0.1667, 0.2455], ["N", 0.8333, 0.5, 0.2455], ["N", 0.0, 0.8333, 0.2455], ["N", 1.0, 0.3333, 0.2455], ["H", 0.3333, 1.0, 0.2682], ["H", 0.1667, 0.1667, 0.2682], ["H", 0.3333, 0.5, 0.2682], ["H", 0.5, 0.8333, 0.2682], ["H", 0.6667, 0.6667, 0.2682], ["H", 0.6667, 0.1667, 0.2682], ["H", 0.8333, 0.5, 0.2682], ["H", 0.0, 0.8333, 0.2682], ["H", 1.0, 0.3333, 0.2682], ["O", 0.4861, 0.0089, 0.6638], ["Lu", 0.279, 0.8052, 0.931], ["O", 0.1879, 0.337, 0.9599], ["O", 0.6633, 0.5224, 0.7169], ["Lu", 0.1105, 0.5203, 0.8735], ["Lu", 0.9783, 0.3515, 0.8077], ["O", 0.6492, 0.4199, 0.7763], ["O", 0.1693, 0.864, 0.9609], ["Lu", 0.486, 0.7855, 0.7566], ["Zr", 0.5038, 0.7775, 0.8706], ["O", 0.6932, 0.4697, 0.8381], ["O", 0.158, 0.335, 0.6671], ["Lu", 0.3198, 0.5103, 0.696], ["O", 0.8158, 0.3389, 0.718], ["Lu", 0.7378, 0.829, 0.8151], ["O", 0.9684, 0.5244, 0.7854], ["O", 0.5268, 0.1997, 0.723], ["Lu", 0.1085, 0.9851, 0.8086], ["Lu", 0.0153, 0.3216, 0.9357], ["O", 0.496, 0.6865, 0.7165], ["O", 0.3218, 0.6654, 0.6651], ["O", 0.9852, 0.9792, 0.6654], ["O", 0.32, 0.3355, 0.7196], ["Lu", 0.1742, 0.2344, 0.7568], ["O", 0.1571, 0.5084, 0.7227], ["O", 0.5249, 0.6173, 0.7784], ["Lu", 0.2155, 0.2674, 0.8703], ["O", 0.0664, 0.3103, 0.8492], ["O", 0.9232, 0.9689, 0.8399], ["O", 0.5158, 0.4959, 0.9582], ["O", 0.317, 0.6349, 0.8524], ["Lu", 0.6598, 0.161, 0.6881], ["O", 0.3434, 0.8416, 0.7326], ["Lu", 0.6541, 0.1238, 0.9323], ["O", 0.4811, 0.9784, 0.9567], ["O", 0.8776, 0.348, 0.9025], ["Lu", 0.1443, 0.6547, 0.753], ["O", 0.1501, 0.8653, 0.775], ["O", 0.6399, 0.0031, 0.7217], ["O", 0.9886, 0.0253, 0.775], ["Lu", 0.695, 0.6657, 0.9332], ["O", 0.2209, 0.0798, 0.8507], ["Lu", 0.0247, 0.9023, 0.8758], ["O", 0.5549, 0.1947, 0.9001], ["Lu", 0.3386, 0.0267, 0.7496], ["O", 0.3135, 0.6844, 0.7845], ["Lu", 0.5577, 0.5085, 0.8685], ["Zr", 0.6866, 0.2814, 0.7539], ["Lu", 0.8552, 0.5382, 0.6931], ["O", 0.3588, 0.1818, 0.9607], ["O", 0.2912, 0.1615, 0.7843], ["O", 0.2099, 0.9522, 0.9031], ["Lu", 0.8952, 0.5312, 0.9295], ["O", 0.7334, 0.0321, 0.9017], ["O", 0.8369, 0.1879, 0.6654], ["Lu", 0.8718, 0.1053, 0.8645], ["O", 0.821, 0.6697, 0.6647], ["O", 0.9442, 0.4854, 0.8438], ["Lu", 0.1745, 0.0418, 0.9405], ["O", 0.3934, 0.3549, 0.9001], ["O", 0.0379, 0.1049, 0.899], ["O", 0.6982, 0.4956, 0.9039], ["O", 0.8259, 0.7152, 0.7884], ["O", 0.3904, 0.3836, 0.8367], ["Lu", 0.6361, 0.0723, 0.8107], ["Lu", 0.4799, 0.283, 0.8093], ["O", 0.4994, 0.5161, 0.6675], ["Zr", 0.8898, 0.5976, 0.8167], ["O", 0.0126, 0.7786, 0.8369], ["O", 0.4124, 0.8776, 0.8899], ["O", 0.1687, 0.3744, 0.7889], ["O", 0.8393, 0.6436, 0.9601], ["O", 0.7787, 0.8081, 0.7341], ["Lu", 0.488, 0.3373, 0.6933], ["O", 0.6348, 0.8445, 0.6644], ["Lu", 0.7324, 0.3288, 0.8664], ["O", 0.3282, 0.1838, 0.6653], ["Lu", 0.9972, 0.8601, 0.7441], ["O", 0.8046, 0.2079, 0.7762], ["O", 0.093, 0.648, 0.9068], ["Lu", 0.4592, 0.841, 0.6905], ["O", 0.1804, 0.4183, 0.9028], ["Lu", 0.351, 0.5441, 0.8109], ["O", 0.6874, 0.3199, 0.9571], ["O", 0.5753, 0.6722, 0.8406], ["Lu", 0.6827, 0.7159, 0.6893], ["Lu", 0.349, 0.5037, 0.9331], ["O", 0.799, 0.215, 0.8373], ["O", 0.9892, 0.5001, 0.6661], ["Lu", 0.8502, 0.9802, 0.9319], ["Lu", 0.3857, 0.0463, 0.8738], ["O", 0.6619, 0.3435, 0.6667], ["O", 0.6645, 0.9207, 0.7835], ["O", 0.1738, 0.0379, 0.7261], ["O", 0.8367, 0.1502, 0.9583], ["Zr", 0.6734, 0.607, 0.7572], ["O", 0.5251, 0.6521, 0.9011], ["O", 0.0023, 0.0128, 0.9634], ["O", 0.6882, 0.8243, 0.9587], ["O", 0.9798, 0.6735, 0.7278], ["Lu", 0.819, 0.0368, 0.7472], ["Lu", 0.5217, 0.325, 0.9326], ["O", 0.3253, 0.6616, 0.956], ["O", 0.8542, 0.8174, 0.9054], ["O", 0.6479, 0.9345, 0.8441], ["O", 0.5246, 0.1283, 0.7793], ["Lu", 0.9965, 0.3433, 0.6953], ["Lu", 0.1404, 0.1394, 0.6887], ["O", 0.532, 0.1645, 0.8389], ["O", 0.0062, 0.1802, 0.7228], ["O", 0.0013, 0.4739, 0.9605]]}, "definitions": "The barrier for holes is the channel's valence edge less the insulator's, and that for electrons is the insulator's conduction edge less the channel's. By our own rule, the glass's valence edge passes over one filled level for every 20 anions, which in oxides usually puts it 0.2 to 0.7 eV under the highest, and with nitrogen can put it further. Its conduction edge passes over up to as many empty levels that are spread over fewer than ten atoms.", "run_times": ["r²SCAN and HSE06 on the channel's crystal (4 atoms): 11 s on 16 vCPUs (Intel Xeon).", "melt, quench and vibrations of the glass with PET-MAD, 6 runs (102 atoms): 1,187 to 1,775 s each on 4 vCPUs (AMD EPYC, Intel Xeon).", "r²SCAN relaxation of the glass in the DFT code, 6 runs (102 atoms): 189 to 896 s each on 16 vCPUs (AMD EPYC).", "levels of the glass in the DFT code, once with HSE06 and twice with dielectric-dependent PBE0, 6 runs (102 atoms): 499 to 1,055 s each on 16 vCPUs (AMD EPYC, Intel Xeon).", "melt and quench of the insulator on the channel with PET-MAD, 10 runs (279 atoms): 718 to 1,921 s each on 16 vCPUs (AMD EPYC, Intel Xeon).", "r²SCAN relaxation of the stack in the DFT code, 10 runs (369 atoms): 436 to 735 s each on 16 vCPUs (AMD EPYC, Intel Xeon)."]}